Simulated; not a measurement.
{"formula": "Ti2Ir9Zn", "space_group": "P4/mmm", "property": "vacancy", "of": {"defect": "Ir vacancy", "site": ["Ir", "1c", 0.5, 0.5, 0], "charge": 0}, "method": {"name": "r²SCAN supercell, relaxed in a fixed cell", "program": "dft", "known_error": "In 25 pure metals the vacancy's energy was 0.3 eV from the measured one on average and up to 1.1 eV off; no alloy or metallic compound was checked, and of magnetic compounds only two oxides, whose O vacancies were 0.3 and 0.9 eV too high."}, "notes": ["It is in a supercell of 96 atoms that repeats every 10.9 Å.", "In the compound the chemical potential of Ir is at most its element's, and wherever it is lower, the vacancy costs less by as much.", "An element's sites are numbered in the order in which the structure lists them.", "The values leave out spin–orbit coupling."], "values": {"formation_energy_with_its_atom_put_in_its_element_eV": 1.82, "the_same_with_no_atom_moved_eV": 1.94, "element_as": "fcc Ir (space group Fm-3m)", "change_of_net_moment_muB": 0.0}, "structure": {"cell": {"a": 3.851, "c": 11.512}, "sites": [["Ti", "2g", 0, 0, 0.3297], ["Ir", "1c", 0.5, 0.5, 0], ["Ir", "2e", 0, 0.5, 0.5], ["Ir", "2h", 0.5, 0.5, 0.3344], ["Ir", "4i", 0, 0.5, 0.1676], ["Zn", "1a", 0, 0, 0]], "relaxed_in": "r²SCAN", "starting_structure": "a calculated one from the Alexandria database"}, "ground_state": {"method": "r²SCAN", "program": "dft", "energy_above_hull_meV_per_atom": 55, "magnetic_order": "none"}, "notes_on_the_results": {"notes": ["Of the sites that DFT relaxed, the cheapest is Ir1.", "Relaxing moves the nearest atoms: 4 Zn by 0.05 Å inwards; 8 Ir by under 0.01 Å.", "A learned potential (PET-OMat) gave DFT its first guesses, and found no other low minimum by pushing the atoms around this vacancy. Also relaxed: Ir4, 0.22 eV higher (its largest move is Zn's 0.08 Å); Ir3, 0.85 eV higher (its largest move is Ir's 0.04 Å). That comparison is only on the relaxation's coarser k-points. A further site was relaxed only with that potential, which puts Ir2 higher, though it can misrank them."]}, "run_times": {"this_property": ["The learned potential PET-OMat, relaxations of a supercell with a vacancy (95 atoms, 4 defect positions): 40 s on 16 vCPUs (AMD EPYC).", "r²SCAN relaxation in a fixed cell, 4 runs (3×3×3 k-mesh): from 62 s (96 atoms, 4 steps) to 3.5 min (95 atoms, 6 steps) on 16 vCPUs (Intel Xeon), summing to 8.5 min.", "r²SCAN single point, 10 runs (95 atoms): from 43 s (3×3×3 k-mesh) to 8.7 min (3×3×3 k-mesh, spin-polarised) on 16 vCPUs (Intel Xeon), summing to 37 min.", "r²SCAN single point, 2 runs (12 atoms): 18 s (216 k-points) and 46 s (864 k-points) on 4 vCPUs (Intel Xeon).", "Together these used 12 vCPU-hours.", "Its runs, timed or not, include those on the perfect crystal, but not any shared ones behind its element's energy."]}}